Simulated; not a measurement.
{"formula": "Rb2LiScCl6", "space_group": "Fm-3m", "property": "orbital make-up of the electronic states", "method": {"name": "r²SCAN+rVV10, with Löwdin's projections of the states", "program": "our DFT code", "known_error": "In our tests on 61 crystals, our DFT code and VASP agreed within 0.05 eV on a centre and 1 point on a share nine times in ten, but another choice of orbitals often changes a share by 10 to 60% of itself, and typically moves a centre by 0.1 eV, or by 0.3 for an early metal's d and 0.7 for a metal's p."}, "notes": ["Our DFT code projects the states on free atoms' orbitals, made orthogonal by Löwdin's method, and our own script averages over energy, so counts and shares are approximate.", "A shell's centre is the mean energy of the middle 80% of its filled states, over all its element's atoms, and its marks are the means around their 10% and 90% points. Its count includes its share of the bonds, so a formally empty shell has one too.", "Energies are from the valence-band top, and states are counted down to −17 eV. A shell may have gaps between its marks, so its centre is a mean and needn't be a level. Weight in a distant band can pull a mark far out, and the centre too.", "The shares of the highest filled and the lowest empty state are means over any states that are degenerate with them. Those within 0.3 eV can differ, since a flatter band nearby can outweigh that state.", "The rest of the states lies in shells that aren't named, such as most elements' outer s, or in no orbital, as between the atoms. Most metals' empty p shells aren't projected on, so their neighbours' counts and shares take in part of that weight.", "The d shell of Sc is wide enough to take in part of the neighbours' states, so its weight in the filled states can be too high.", "These states are calculated without spin–orbit coupling, which would split Rb 4p.", "The remaining notes are on the crystal's structure and ground state.", "The gap of a halide in r²SCAN+rVV10 is typically 25 to 35% too narrow, by our tests."], "structure": {"cell": {"a": 10.005}, "sites": [["Rb", "8c", 0.25, 0.25, 0.25], ["Li", "4a", 0, 0, 0], ["Sc", "4b", 0.5, 0.5, 0.5], ["Cl", "24e", 0.2526, 0, 0]], "relaxed_in": "r²SCAN+rVV10", "starting_structure": "a calculated one from the Materials Project"}, "values": {"filled_shells": {"Rb 4p": {"electrons_per_atom": 6.0, "centre_eV": -8.53, "lower_mark_eV": -8.6, "upper_mark_eV": -8.5}, "Sc 3d": {"electrons_per_atom": 1.5, "centre_eV": null, "lower_mark_eV": null, "upper_mark_eV": -1.3}, "Cl 3p": {"electrons_per_atom": 5.6, "centre_eV": -1.38, "lower_mark_eV": -2.6, "upper_mark_eV": -0.4}}, "shares_within_0.3_eV_of_the_valence_band_top_percent": {"Cl 3p": 99}, "shares_within_0.3_eV_of_the_conduction_band_bottom_percent": {"Sc 3d": 86, "Cl 3p": 9, "the rest": 4}, "shares_of_the_highest_filled_state_percent": {"Cl 3p": 100}, "shares_of_the_lowest_empty_state_percent": {"Sc 3d": 85, "Cl 3p": 9, "the rest": 6}}, "ground_state": {"method": "r²SCAN+rVV10", "program": "our DFT code", "energy_above_hull_meV_per_atom": 0, "magnetic_order": "none"}, "notes_on_the_results": {"notes": ["Part of Sc 3d lies far down, among the s bands, which pull its lower mark down to −11.0 eV, and can pull its centre too, which comes out at −2.64 eV, so neither is given as a value.", "The highest energy at which Rb 4p holds most of the states is −8.46 eV, and the next band begins 4.80 eV above that."]}, "run_times": {"this_property": ["Our DFT code, r²SCAN+rVV10 single point with density of states (10 atoms, 5×5×5 k-mesh, 10×10×10 k-mesh for the density of states): 10 s on 16 vCPUs (Intel Xeon)."]}}